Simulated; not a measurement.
{"property": "adsorption energy", "adsorbate": "Ta(NtBu)(NEt2)3", "adsorbate_name": "(tert-butylimido)tris(diethylamido)tantalum", "adsorbate_formula": "C16H39N4Ta", "surface": "bare Mo(110)", "series": ["Adsorption of compounds of Ta on bare Mo(110), changing the ligands", "Adsorption of Ta(NtBu)(NEt2)3 on the close-packed faces of bare metals, changing the metal", "Adsorption of Ta(NtBu)(NEt2)3 on the metals, nitrides and oxides that meet in selective deposition, changing the surface"], "definition": "The energy of the slab with one adsorbate, less those of the relaxed clean slab and the free adsorbate, so that a negative one means binding. It has no zero-point, thermal or spin–orbit term.", "method": "Plane-wave PAW DFT, with a dipole correction and Gaussian smearing of 0.2 eV, extrapolated to none. r²SCAN+rVV10 relaxed the slabs at a cutoff of 570 eV with a shifted 2×2 mesh, and their energies are single points with a shifted 3×3 mesh. rev-vdW-DF2 and vdW-DF2 each relaxed the lowest structure and its references again, with no search of its own (so a looser form may be lower in it) and with the slab scaled to its own lattice, at 510 eV (570 for vdW-DF2). The free adsorbate is in a box, at Γ with 0.01 eV of smearing, relaxed from a conformer that the learned potential OrbMol chose. The DFT code's cutoffs are the middle of a smooth edge, and its single points have its search for lower electronic states. The slab's runs have no spin.", "slab": "The slab was cut from the bulk crystal, with 4 atomic layers. The lowest 2 are held at the bulk's places. Its pattern was then repeated in a wider cell. Its cell has 88 Mo, and one adsorbate on one side, which is 0.65 per nm².", "search": "The learned potential PET-MAD with D3 and another learned potential proposed poses from 240 starts and 48 further moves. DFT took a few steps in 10 trials, and went on to relax 4. The search was for the whole molecule, and didn't look for its reactions, whose products may lie much lower. Starts were put in contact, so a barrier may lie between the gas and a structure here.", "known_errors": "Against 16 measured energies of NH₃ and small organic molecules on Cu, Ag, Au and Pt, r²SCAN+rVV10 failed our check. It missed them by 0.22 eV on average (31% of their mean), always binding too strongly, and changes between like cases by 0.22 eV (42%). The other methods' errors in the energies were 11% in rev-vdW-DF2, 34% in vdW-DF2 and 55% in RPBE (4 cases). None of those adsorbates had Ta. Against the RPA on its own structures, on Cu, Ru, Mo and TiN, r²SCAN+rVV10 bound molecules more strongly by 0.42 eV on average (44%, in 38 cases), and atoms and radicals by 0.45 eV (12%, in 17). rev-vdW-DF2 did so by 21% and 13%. In 70 random cases, two searches that were at least as thorough as this one differed by over 0.05 eV in five (by up to 1.2 eV, or about 50%), and in a sixth only one of them found a minimum with the molecule whole. So a lower structure is missed in a few per cent or more. In 25 cases, 1.3 to 2 times the area moved the energy by 0.02 eV on average (1%), and 0.19 at most. On ten metallic faces two more held layers moved CO's and O's energies by 0.06 eV on average (2%), and by 0.13 at most.", "adsorption_energy_eV": {"r²SCAN+rVV10": -3.55, "rev-vdW-DF2": -3.01, "vdW-DF2": -0.92}, "agreement": "The 3 functionals agree on the sign. They span 2.63 eV, or 74% of r²SCAN+rVV10's value.", "log10_of_the_desorption_rate_per_s": {"about": "Only an estimate, which takes the binding energy for the barrier. Its prefactor of 1e16 per second is assumed, and could be off by two or three powers of ten. Each 0.1 eV of error in the energy is about another, and r²SCAN+rVV10 mostly binds too strongly, so the true rate is probably higher, and may lie outside the range. A reaction may come first.", "150 °C": {"r²SCAN+rVV10": -26, "range_over_the_functionals": [-26, 5]}, "300 °C": {"r²SCAN+rVV10": -15, "range_over_the_functionals": [-15, 8]}}, "in_r²SCAN+rVV10": {"geometry": {"about": "A bond here is a distance within 0.4 Å of the sum of two covalent radii, or 0.3 Å with H.", "binding": "Its Ta is bonded to 1 Mo of the surface; 3 of its N are each bonded to 1 Mo of the surface; 2 of its H are each bonded to 1 Mo of the surface; 1 of its C is bonded to 1 Mo of the surface.", "bonds_to_the_surface": {"adsorbate Ta (which had bonds to 4 N) to surface Mo": {"ang": [2.72], "bond_index_ICOBI": [0.77]}, "adsorbate N (which had bonds to 1 C and 1 Ta) to surface Mo": {"ang": [2.06], "bond_index_ICOBI": [0.72]}, "adsorbate N (which had bonds to 2 C and 1 Ta) to surface Mo": {"ang": [2.21, 2.25], "bond_index_ICOBI": [0.46, 0.45]}, "adsorbate H (which had bonds to 1 C) to surface Mo": {"ang": [2.08, 2.09], "bond_index_ICOBI": [0.07, 0.07]}, "adsorbate C (which had bonds to 1 C and 3 H) to surface Mo": {"ang": [2.58], "bond_index_ICOBI": [0.11]}}, "height_of_its_lowest_N_over_the_outermost_Mo_ang": 2.26, "its_most_changed_bonds_free_and_adsorbed_ang": {"Ta–N": [[1.984, 2.334], [2.0, 2.311], [1.782, 2.022], [2.015, 2.032]], "C–N": [[1.434, 1.49], [1.461, 1.485], [1.461, 1.481], [1.46, 1.478]], "C–H": [[1.091, 1.128], [1.092, 1.121], [1.099, 1.123], [1.092, 1.111]]}, "largest_move_in_the_slab_but_for_H_ang": {"Mo": 0.24}, "shortest_distance_to_its_periodic_images_ang": 3.68}, "parts_of_the_energy_eV": {"straining_the_slab": 0.68, "straining_the_adsorbate": 6.35, "between_its_periodic_images_without_the_slab": -0.05, "joining_the_two_in_those_shapes": -10.53}, "rVV10's_term_within_the_whole_eV": -2.0, "bader_charges_e": {"net_on_the_adsorbate's_atoms": -1.1, "at_its_closest_bonds_before_and_after": {"adsorbate Ta (which had bonds to 4 N)": [2.5, 1.83], "adsorbate N (which had bonds to 1 C and 1 Ta)": [-1.32, -1.27], "adsorbate N (which had bonds to 2 C and 1 Ta)": [-1.24, -1.19], "adsorbate H (which had bonds to 1 C)": [-0.01, -0.07]}}, "dipole_of_the_free_adsorbate_debye": 1.63, "work_function_clean_and_covered_eV": [4.75, 3.05], "d_band_centre_of_the_clean_site_from_the_fermi_level_eV": {"Mo": -0.2}, "other_relaxed_structures": [{"binding": "3 of its N are each bonded to 1 Mo of the surface; 1 of its H is bonded to 1 Mo of the surface; 1 of its C is bonded to 1 Mo of the surface.", "closest_bonds": ["adsorbate N (which had bonds to 2 C and 1 Ta) to surface Mo, 2.27 Å", "adsorbate N (which had bonds to 2 C and 1 Ta) to surface Mo, 2.32 Å"], "energy_from_the_same_zero_eV": -3.05}, {"binding": "It is split into C12H29N3Ta (bonded to the surface's Mo) and C4H10N (bonded to the surface's Mo). Within the adsorbate 1 Ta–N bond opened.", "energy_from_the_same_zero_eV": -3.5}], "structure": {"about": "In Å, from the slab's nearest atom, with z along the outward normal.", "cell_ang": [[12.963, 0.0, 0.0], [-6.1, 11.862, 0.0], [0.0, 0.0, 31.0]], "adsorbate": ["Ta 1.32 -1.32 2.15", "C -0.53 0.80 4.44", "C -1.00 0.88 2.97", "C -2.47 0.46 3.01", "C -1.00 2.36 2.56", "N -0.16 0.06 2.05", "H -0.69 -0.20 4.84", "H -1.13 1.48 5.05", "H 0.51 1.08 4.57", "H -3.06 1.24 3.51", "H -2.64 -0.47 3.54", "H -2.89 0.39 1.99", "H -1.82 2.60 1.84", "H -0.05 2.72 2.14", "H -1.24 3.01 3.40", "C -2.04 -2.86 4.04", "C -1.72 -2.74 2.55", "N -0.33 -2.97 2.14", "C 0.17 -4.21 2.79", "C -0.66 -5.47 2.62", "H -1.92 -3.88 4.41", "H -3.07 -2.57 4.21", "H -1.40 -2.21 4.64", "H -1.99 -1.75 2.20", "H -2.40 -3.46 2.03", "H 0.28 -4.02 3.86", "H 1.18 -4.39 2.40", "H -0.44 -6.17 3.43", "H -0.34 -6.09 1.74", "H -1.74 -5.32 2.59", "C 5.00 -1.16 2.36", "C 4.23 0.05 2.85", "N 2.91 0.35 2.23", "C 2.44 1.56 2.95", "C 3.31 2.81 2.87", "H 5.64 -1.58 3.14", "H 5.76 -0.84 1.58", "H 4.35 -1.97 2.01", "H 4.88 0.92 2.73", "H 4.07 -0.07 3.93", "H 1.46 1.78 2.56", "H 2.34 1.30 4.01", "H 3.84 2.89 1.90", "H 2.71 3.70 3.01", "H 4.12 2.82 3.61", "C 2.45 -1.29 5.87", "C 1.61 -1.96 4.78", "N 2.30 -2.38 3.58", "C 3.34 -3.38 3.79", "C 2.97 -4.59 4.64", "H 2.89 -0.36 5.52", "H 3.26 -1.95 6.20", "H 1.82 -1.07 6.74", "H 0.82 -1.24 4.48", "H 1.05 -2.79 5.23", "H 3.65 -3.74 2.80", "H 4.22 -2.92 4.25", "H 2.18 -5.20 4.20", "H 3.85 -5.23 4.74", "H 2.66 -4.31 5.65"], "nearest_atoms_of_the_slab": ["Mo 0.00 0.00 0.00", "Mo -0.69 -5.48 -0.22", "Mo 5.02 -1.69 -0.17", "Mo -2.24 2.14 -0.27", "Mo -0.22 -2.77 -0.06", "Mo 3.14 3.19 -0.21", "Mo 2.74 0.41 -0.01", "Mo -2.99 -3.31 -0.21", "Mo 0.46 2.69 -0.25", "Mo -2.63 -0.59 -0.25", "Mo 5.43 1.05 -0.27", "Mo 7.72 -1.12 -0.27", "Mo 2.34 -2.21 -0.20", "Mo 2.01 -4.91 -0.25", "Mo -1.06 -8.16 -0.26", "Mo -1.83 4.83 -0.25", "Mo 1.59 -7.60 -0.25", "Mo -4.90 1.57 -0.24", "Mo 4.65 -4.35 -0.25", "Mo -3.38 -5.99 -0.25", "Mo 0.84 5.37 -0.23", "Mo 7.33 -3.84 -0.23"]}}, "as_the_other_functionals_relaxed_it": {"rev-vdW-DF2": {"lattice_longer_by_percent": 0.1, "bond_from_its_Ta_to_Mo_ang": 2.72}, "vdW-DF2": {"lattice_longer_by_percent": 2.7, "binding": "Its Ta is bonded to 1 Mo of the surface; 3 of its N are each bonded to 1 Mo of the surface.", "bond_from_its_Ta_to_Mo_ang": 2.8}}, "orbital_levels_from_the_vacuum_eV": {"about": "An empty level within 1.2 eV of the vacuum is left out.", "r²SCAN+rVV10": {"free_adsorbate": {"highest_filled": -4.75}}}, "runs_below": "They are those on the slab with its adsorbate, and any that ran out of memory. The references' had like inputs, and are left out with their warnings. The first steps were stopped after six on purpose, which the DFT code can call a failure.", "run_times": ["relaxations with a learned potential, and not DFT (148 atoms): 57 s on one shared H100.", "search for poses with the learned potential PET-MAD-S 1.6.0 and D3 (148 atoms): 3,030 s on 16 vCPUs (AMD EPYC).", "run in the DFT code that needed more memory, 9 runs: 37 to 494 s each on 8 vCPUs (AMD EPYC, Intel Xeon).", "r²SCAN+rVV10 first steps from several poses in the DFT code, 3 runs (148 atoms): 776 to 1,719 s each on 16 vCPUs (AMD EPYC).", "r²SCAN+rVV10 relaxation, 4 runs (148 atoms): 390 to 1,043 s each on 16 vCPUs (AMD EPYC).", "run in the DFT code that needed more memory: 786 s on 16 vCPUs (AMD EPYC).", "r²SCAN+rVV10 single point (148 atoms): 731 s on 32 vCPUs (AMD EPYC).", "r²SCAN+rVV10 single point, 2 runs (148 atoms): 616 to 763 s each on 16 vCPUs (AMD EPYC).", "rev-vdW-DF2 relaxation (148 atoms): 1,836 s on 8 vCPUs (AMD EPYC).", "rev-vdW-DF2 single point (148 atoms): 214 s on 16 vCPUs (AMD EPYC).", "vdW-DF2 relaxation (148 atoms): 1,318 s on 16 vCPUs (AMD EPYC).", "vdW-DF2 single point (148 atoms): 229 s on 16 vCPUs (AMD EPYC)."]}